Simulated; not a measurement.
{"formula": "Hf6PtSn2", "space_group": "P-62m", "property": "Mössbauer parameters", "of": {"nucleus": "119Sn"}, "method": {"name": "r²SCAN", "program": "dft", "known_error": "In our tests its isomer shifts missed 27 measured ones by 0.12 mm/s on average, and its splittings were typically a quarter off, and too large for tin(II)."}, "notes": ["The parameters are for atoms at rest. Velocities are for the γ ray of 23.87 keV. The splitting has the sign of eQVzz, for the excited level's tabulated quadrupole moment Q of −132 mb (Stone, IAEA, INDC(NDS)-0833, 2021).", "The isomer shift is against CaSnO₃ or SnO₂, from the density at the nucleus by a straight line that is fitted to the measured shifts of 27 sites. How well it ranks similar crystals hasn't been tested.", "Spin–orbit coupling is left out, which can move the gradients at and beside Hf, Pt and Sn. In our tests it moved some heavy elements' by next to nothing, and Bi's in Bi₂Se₃ by over half."], "structure": {"cell": {"a": 7.927, "c": 3.517}, "sites": [["Hf", "3f", 0.3978, 0, 0], ["Hf", "3g", 0.7448, 0, 0.5], ["Pt", "1a", 0, 0, 0], ["Sn", "2d", "1/3", "2/3", 0.5]], "relaxed_in": "r²SCAN", "starting_structure": "a calculated one, made by putting other elements into a structure from the Materials Project or the Crystallography Open Database and relaxing it with the learned potential PET-OMat"}, "values": {"sites": {"Sn": {"isomer_shift_mm_per_s": 1.63, "quadrupole_splitting_mm_per_s": -1.05, "Vzz_1e21_V_per_m2": 12.7, "asymmetry": 0, "Vzz_axis": "along c"}}}, "ground_state": {"method": "r²SCAN", "program": "dft", "energy_above_hull_meV_per_atom": 0, "magnetic_order": "none"}, "notes_on_the_results": {"notes": ["By Löwdin's projections, Sn's valence shell holds 1.28 s and 3.13 p electrons, of which the p orbital along the axis of Vzz holds 0.93 electrons, and the two across it 1.10 each on average. These counts move charge from anions to cations, so they compare only between sites with like neighbours, and to about 0.03 electron. In our tests an imbalance of under 0.2 electron followed the gradient poorly. In a few test crystals an s electron was worth about +3.6 mm/s of shift, and a p electron −0.4."]}, "run_times": {"this_property": ["r²SCAN single point with electric field gradients (9 atoms, 2,783 k-points): 45 s on 16 vCPUs (AMD EPYC).", "r²SCAN single point with electric field gradients (9 atoms, 1,152 k-points): 81 s on 4 vCPUs (AMD EPYC).", "r²SCAN single point (9 atoms, 686 k-points): 69 s on 4 vCPUs (AMD EPYC).", "Together these used 22 vCPU-minutes."]}}